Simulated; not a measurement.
{"formula": "Sr2ZnO3", "space_group": "Pnma", "property": "point defect", "of": {"defect": "La on Sr's site", "site": ["Sr", "4c", 0.0912, 0.25, 0.2175]}, "method": {"name": "r²SCAN supercell at one k-point, searched from several starting structures in PBEsol, corrected for its size, and set against HSE06's band edges", "program": "VASP 6.6.1, with our DFT code for the band edges and the permittivity, and pydefect 0.10.1 for the correction", "known_error": "Twenty donors' levels were 0.15 eV from measured ones on average, but the seven deeper than 0.1 eV were 0.4 off and the worst 1.4; formation energies were 0.5 eV off for Schottky and Frenkel pairs, nearly all in halides, and a like calculation of neutral oxygen vacancies was 0.8 eV off."}, "notes": ["Charges from +1 to −1 were calculated, in a supercell of 96 atoms whose images lie 10.0 Å apart. There, at one mean-value k-point, away from Γ, VASP relaxed eleven defect structures with PBEsol, and then, with r²SCAN, the best at each charge that the defect held. A relaxation stops, often at its first step in the second functional, once it is predicted to gain under 4 meV more in the first or 8 meV in the second, and that gain is counted. One that runs out of steps may have up to 50 meV left. The size correction (after Kumagai and Oba) uses a static permittivity of 12.6 to 13.7 by axis. Of two sites it is on the one that is lowest at a charge of +1, by 0.11 eV in PBEsol. Its other charges were started only there, and on another site its levels may differ.", "The remaining notes are on the crystal's structure and ground state.", "The gap in r²SCAN is typically 20 to 30% too narrow, by our tests."], "caution": "Some of these results are doubtful; see the notes after them.", "structure": {"cell": {"a": 7.222, "b": 3.485, "c": 13.917}, "sites": [["Sr", "4c", 0.0912, 0.25, 0.2175], ["Sr", "4c", 0.2196, 0.25, 0.9514], ["Zn", "4c", 0.1121, 0.25, 0.6248], ["O", "4c", 0.0197, 0.25, 0.4], ["O", "4c", 0.1655, 0.25, 0.7667], ["O", "4c", 0.363, 0.25, 0.5711]], "relaxed_in": "r²SCAN", "starting_structure": "a guess, made by putting other elements into another crystal's structure, and relaxing or resizing it with learned potentials"}, "values": {"host_band_gap_eV": 4.3, "stable_charges": [1, 0], "transition_levels": [{"charges": "+1/0", "above_valence_band_eV": 4.27, "below_conduction_band_eV": 0.03, "kind": "shallow donor"}], "formation_energy_with_fermi_level_at_valence_band_top_eV": {"+1": -2.63, "0": 1.64}, "formation_energy_with_fermi_level_in_mid_gap_eV": -0.48, "growth_for_these_energies": {"favours_the_defect": "most", "chemical_potentials_from_elements_at_0_K_eV": {"La": -4.24, "Sr": -2.64}, "in_equilibrium_with": ["the phases into which the crystal would decompose, in its place", "solid SrO from the Materials Project", "solid SrZnO₂ from the Materials Project", "solid La₂O₃ from the Materials Project", "solid Sr₄Zn₅₁ from the Materials Project"]}}, "ground_state": {"method": "r²SCAN", "program": "our DFT code", "energy_above_hull_meV_per_atom": 6, "magnetic_order": "none"}, "notes_on_the_results": {"notes": ["Aligned by the mean electrostatic potential, HSE06's valence-band top lies 0.79 eV below r²SCAN's, and its conduction-band bottom 0.22 eV above r²SCAN's, whose gap is 3.29 eV with the supercell's settings. Unless it is said below, a deep level stays put while those edges move, so its depth changes by that edge's shift.", "The level (+1/0) is shallow: no deeper state of its electron was found by a search that began in PBEsol, and a hydrogen-like model with a calculated band mass of 0.35 free-electron masses binds it by roughly 0.027 eV.", "At a charge of +1, it has 7 O at 2.48 to 2.62 Å and 2 Zn at 3.08 Å, where Sr had 7 O at 2.55 to 2.70 Å and 2 Zn at 3.05 Å.", "These energies put the crystal 6 meV per atom above its competing phases of other formulas, which is within the functional's error, so it is taken as level with them, which narrows the chemical potentials' range or fixes them.", "Where La has a partly filled d or f shell, its levels are less sure, since r²SCAN misplaces such a shell. At a charge of −1 the extra electrons spread widely from each of the search's usual starting structures that settled in PBEsol, whose conduction band lies too low. So four distorted starting structures were relaxed again at a k-point where that band lies 0.74 eV higher. None gave a settled structure with those electrons localised in the gap. A DX centre isn't ruled out.", "O₂ is taken as no richer than at 1000 K and 1 bar, and all else is at 0 K. With the Fermi level less than 2.63 eV above the valence-band top its energy is below zero, so it would form until it had pushed the Fermi level back.", "Only the nearest neighbours are listed, so longer bonds may be left out. HSE06 often makes so wide a gap too narrow, by a few tenths of an eV or, in the widest, by over 2 eV, so levels may lie further from one edge or both than is given, and one just inside the true gap may be missed. The edges' error also passes into the formation energies of charged states, and of those with a shallow or localised carrier."]}, "run_times": {"this_property": ["Our DFT code, r²SCAN single point (24 atoms, 30 k-points): 18 s on 4 vCPUs (AMD EPYC).", "Our DFT code, HSE06 single point (24 atoms, 24 k-points): 64 s on 16 vCPUs (AMD EPYC).", "Our DFT code, r²SCAN single point with band energies (24 atoms, 72 k-points, bands at 4 k-points): 26 s on 4 vCPUs (AMD EPYC).", "Our DFT code, r²SCAN DFPT Γ-point phonons, permittivity and Born charges with their ground state (24 atoms, 30 k-points, further k-points of its own for the field's response): 78 s on 16 vCPUs (AMD EPYC).", "pydefect, finite-size charge corrections, 16 runs: 2 to 6 s each on 4 vCPUs (AMD EPYC), summing to 52 s.", "Its runs, timed or not, include those on the perfect crystal, and any on an element, but not those behind its hull of competing phases."]}}